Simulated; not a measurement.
{"formula": "CsLuAgTe3", "space_group": "Cmcm", "property": "relaxed structure and formation energy", "method": {"name": "r²SCAN+rVV10", "program": "dft"}, "notes": ["A learned potential took the relaxation's first steps, and DFT finished it. No distortion of lower symmetry was looked for, except any that an order of spins or orbitals brings, so the crystal may be unstable against one.", "The values with spin–orbit coupling rest on a further run, with no atom moved. All the others leave it out.", "The hull is built from a list of measured and predicted phases of these elements, in the same method. Most of those were relaxed by a learned potential and then loosely by DFT, which in a few left the potential's cell as it was.", "In our tests the cohesive energies of 22 transition metals missed by 0.4 eV per atom on average, and a compound carries its elements' errors in proportion.", "The states at the Fermi level are averaged over about 0.1 eV.", "A label such as Te1 counts that element's sites, in the structure's order.", "The formation energy is relative to bcc Cs, fcc Ag, hcp Lu (ferromagnetic in r²SCAN+rVV10, unlike the real metal; the moments lower that metal by about 25 meV per Lu atom) and trigonal Te.", "Our list of phases has no other structure of this formula, so none was compared."], "structure": {"cell": {"a": 4.187, "b": 17.36, "c": 11.302}, "sites": [["Cs", "4c", 0, 0.2484, 0.25], ["Ag", "4c", 0, 0.5394, 0.25], ["Lu", "4a", 0, 0, 0], ["Te", "4c", 0, 0.9334, 0.25], ["Te", "8f", 0, 0.3781, 0.5422]], "relaxed_in": "r²SCAN+rVV10", "before_relaxation": {"source": "a calculated one from the Open Quantum Materials Database", "space_group": "Cmcm", "cell": {"a": 4.258, "b": 17.659, "c": 11.321}, "sites": [["Cs", "4c", 0, 0.2467, 0.25], ["Ag", "4c", 0, 0.5369, 0.25], ["Lu", "4a", 0, 0, 0], ["Te", "4c", 0, 0.9315, 0.25], ["Te", "8f", 0, 0.3798, 0.5417]]}}, "values": {"formation_energy_eV_per_atom": -1.045, "energy_above_hull_meV_per_atom": 38, "cohesive_energy_eV_per_atom": 3.72, "band_gap_eV": 0.0, "states_at_fermi_level_per_eV_per_atom": 0.38, "unenhanced_sommerfeld_coefficient_mJ_per_K2_per_mol_of_atoms": 0.89, "density_g_per_cm3": 6.46, "volume_Å3_per_atom": 34.23, "magnetic_order": "none", "formation_energy_with_spin_orbit_eV_per_atom": -1.049, "band_gap_with_spin_orbit_eV": 0.0, "states_at_fermi_level_with_spin_orbit_per_eV_per_atom": 0.33, "dimensions_of_bonding": 3, "is_polar": false, "nearest_neighbours_Å": {"Ag–Te": 2.75, "Lu–Te": 3.01, "Cs–Te": 3.83}, "neighbours": {"Cs": "8 Te (2 at 3.83, 4 at 3.84 and 2 at 4.00 Å)", "Ag": "4 Te (2 at 2.75 and 2 at 2.79 Å) and 4 Lu at 3.58 Å [AgTe₄ tetrahedron, angles 97 to 117°]", "Lu": "6 Te (4 at 3.01 and 2 at 3.05 Å) and 4 Ag at 3.58 Å [LuTe₆ octahedron, angles 83 to 97°]", "Te1": "2 Ag at 2.79 Å, 2 Lu at 3.05 Å and 2 Cs at 3.83 Å", "Te2": "1 Ag at 2.75 Å, 2 Lu at 3.01 Å and 3 Cs (2 at 3.84 and 1 at 4.00 Å)"}, "lowest_mixture_of_other_formulas": [{"formula": "CsLu3Te5", "space_group": "Pnma", "share_of_atoms": 0.438, "formation_energy_eV_per_atom": -1.582, "structure_is_by_analogy": true}, {"formula": "CsAg3Te2", "space_group": "C2/m", "share_of_atoms": 0.333, "formation_energy_eV_per_atom": -0.478, "structure_is_from": "the Materials Project"}, {"formula": "Cs2Te5", "space_group": "Cmcm", "share_of_atoms": 0.146, "formation_energy_eV_per_atom": -0.686, "structure_is_from": "the Materials Project"}, {"formula": "CsLuTe2", "space_group": "P6_3/mmc", "share_of_atoms": 0.083, "formation_energy_eV_per_atom": -1.578, "structure_is_by_analogy": true}], "energy_above_that_mixture_meV_per_atom": 38}, "notes_on_the_results": {"notes": ["Through its 4 Te, Ag shares edges with 4 Lu, and corners with 2 Ag (Ag–Te–Ag 97°). Through its 6 Te, Lu shares edges with 4 Ag and 2 Lu, and corners with 2 Lu (Lu–Te–Lu 136°). That count leaves out Cs.", "No lower state came from starting with parallel spins."], "on_the_method": {"known_error": "On compounds with a large volume per atom in our tests, it missed measured formation enthalpies by 0.06 eV per atom and volumes by 1.7% on average. Its competing phases and elements may have used any of our builds. Put on one zero, their energies agreed within 0.13 meV per atom in nine of ten, but about one magnetic run in fifty ended in another state."}}, "run_times": {"relaxation_and_ground_state": ["The learned potential PET-MAD, first guess at the structure, which DFT may not use (12 atoms): 8 s on 4 vCPUs (AMD EPYC).", "r²SCAN+rVV10 single point, 2 runs (12 atoms): 32 s (80 k-points, light settings) and 52 s (24 k-points, spin-polarised) on 4 vCPUs (Intel Xeon).", "r²SCAN+rVV10 single point, 3 runs (12 atoms): from 14 s (80 k-points, spin-polarised, light settings) to 17 s (240 k-points) on 16 vCPUs (Intel Xeon), summing to 48 s.", "r²SCAN+rVV10 relaxation, 2 runs (12 atoms): 13 s (120 k-points, 7 steps) and 16 s (240 k-points, 5 steps) on 16 vCPUs (AMD EPYC).", "r²SCAN+rVV10 single point with band energies (12 atoms, 120 k-points, bands at 118 k-points): 13 s on 16 vCPUs (AMD EPYC).", "r²SCAN+rVV10 single point with density of states (12 atoms, 81 k-points, 648-point k-mesh for the density of states): 21 s on 16 vCPUs (Intel Xeon).", "r²SCAN+rVV10+SOC single point with density of states (12 atoms, 81 k-points, 648-point k-mesh for the density of states): 1.7 min on 16 vCPUs (Intel Xeon).", "Together these used 63 vCPU-minutes."]}}